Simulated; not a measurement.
{"formula": "BaCa4Au2", "space_group": "P2_1/m", "property": "Bader charges", "method": {"name": "r²SCAN, with Bader's analysis of the density", "program": "our DFT code", "known_error": "In our tests on over 100 crystals, our DFT code's and VASP's mean charges of an element differed by 0.01 e in the median, and by about 0.3 e at most, in perchlorates, where our DFT code's match a calculation with all the electrons."}, "notes": ["Sites are numbered by element in the order of the structure's list, and are given only where an element's atoms differ by 0.05 e or more.", "A Bader charge is not an oxidation state: in a salt it's usually smaller, and in an alloy it also counts how the atoms share the space.", "Our own script averages the atoms' charges, and gives any maximum of the density on a bond between two like atoms of a non-metal or metalloid to those atoms.", "Electrons between the atoms, as in an electride, count as an atom's unless the density has a maximum there.", "The values leave out spin–orbit coupling."], "structure": {"cell": {"a": 8.221, "b": 6.875, "c": 9.124, "beta": 113.16}, "sites": [["Ba", "2e", 0.0093, 0.25, 0.3406], ["Ca", "2e", 0.3376, 0.25, 0.7744], ["Ca", "2e", 0.6159, 0.25, 0.4863], ["Ca", "4f", 0.2486, 0, 0.0783], ["Au", "2e", 0.5851, 0.25, 0.1283], ["Au", "2e", 0.9799, 0.25, 0.7957]], "relaxed_in": "r²SCAN", "starting_structure": "a calculated one from the Alexandria database"}, "values": {"mean_charges_e": {"Ba": 0.96, "Ca": 1.07, "Au": -2.62}, "charges_of_unlike_sites_e": {"Ca1": 0.86, "Ca2": 1.07, "Ca3": 1.18, "Au1": -2.51, "Au2": -2.74}, "mean_basin_volumes_Å3": {"Ba": 36.6, "Ca": 22.0, "Au": 56.3}}, "ground_state": {"method": "r²SCAN", "program": "our DFT code", "energy_above_hull_meV_per_atom": 60, "magnetic_order": "none"}, "run_times": {"this_property": ["Our DFT code, r²SCAN single point with Bader charges (14 atoms, 192 k-points): 21 s on 16 vCPUs (AMD EPYC)."]}}